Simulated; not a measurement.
{"material": "amorphous Zr₅₇Ti₄₃ oxide", "family": "amorphous high-κ oxides", "design": {"base": "Zr", "second": "Ti", "second_percent": 43, "third": null, "third_percent": 0, "fourth": null, "fourth_percent": 0, "nitrogen": 0}, "nominal_atomic_percent": {"O": 66.67, "Ti": 14.33, "Zr": 19.0}, "method": "One cell of this glass, which learned potentials quenched from the melt and DFT then relaxed. One cell's values scatter about the glass's. Springs kept the hot anions from pairing. So fast a quench leaves more disorder than a real glass has, and the composition may really crystallise or unmix. VASP then calculated the cells in r²SCAN+rVV10 at one k-point, without spin. A cell counts as relaxed if no force is over 0.15 eV/Å. A learned potential proposes how the ions follow a strain or a field, and directions in which it slides are pinned. That can leave one cell's modulus a fifth too high. The moduli are Voigt's averages, an upper bound. Neighbours are counted within 1.32 times the cation's usual distance to its three nearest anions, and their means are over the cations. The mean bond length averages each kind of bond's median. The formation energy is from the elements' crystals and molecules, whose runs had their own cutoff and k-meshes, with no correction. The electrons' responses are plain r²SCAN's. The spectrum is of independent electrons on a finer mesh, with the empty bands raised by HSE06's shift. Tauc's line is fitted where α is 30,000 to 200,000 per cm, and no gap is given where it ends well below the cells' lowest transitions. The index is at 633 nm, from ε∞ in a finite field, with that spectrum's dispersion.", "check_against_measurements": {"summary": "Against measurements on dense films and bulk glasses of oxides and oxynitrides, this method's mean error, and its root-mean-square error in a change, were: density 1% low and 5% (45 cases); Young's modulus 18% low and 21% (29 cases); index 1% high and 3% (34 cases); dielectric constant κ 3% low and 37% (76 cases); Tauc gap 13% low and 23% (31 cases, and 1 with no value). Over amorphous materials of all sorts, they were 1% high and 2% for 50 bond lengths, and 1% high and 13% for 53 coordination numbers. No formation energy or thermal conductivity was compared.", "properties": {"density": {"bar": "met", "least_change_taken_as_resolved": "12%"}, "Young's modulus": {"bar": "missed, with an error in a change of 21% (23% among films), against a bar of 11% and 64% for predicting no change", "least_change_taken_as_resolved": "26%"}, "refractive index": {"bar": "missed, with an error in a change of 4.1% among films, against a bar of 3.5% and 19% for predicting no change", "least_change_taken_as_resolved": "7%"}, "dielectric constant κ": {"bar": "missed, with an error in a change of 37% (45% among films), against a bar of 15% and 90% for predicting no change", "least_change_taken_as_resolved": "57%"}, "Tauc gap": {"bar": "missed, with an error in a change of 23%, against a bar of 9% and 39% for predicting no change", "least_change_taken_as_resolved": "26%"}, "mean bond length": {"bar": "missed, with an error in a change of 2.7% among films, against a bar of 2% and 22% for predicting no change", "least_change_taken_as_resolved": "4%"}, "mean coordination number": {"bar": "missed, with an error in a change of 13% (15% among films), against a bar of 10% and 69% for predicting no change", "least_change_taken_as_resolved": "17%"}}}, "known_limit": "In the comparison with measurements, five of nine films with much La or Zr had a calculated κ of 1.6 to 1.8 times the measured one, though two of LaLuO₃ had a third too little. So a rise in κ that comes from adding either may not be real.", "atoms_in_the_cell": {"O": 68, "Ti": 15, "Zr": 19}, "density_g_per_cm3": 4.814, "youngs_modulus_gpa": 113.096, "mean_coordination": 6.206, "mean_bond_length_angstrom": 2.044, "formation_energy_ev_per_atom": -3.509, "bulk_modulus_gpa": 81.438, "shear_modulus_gpa": 44.577, "failures": [], "structure_from_the_learned_potential": {"cubic_cell_side_angstrom": 10.703, "positions_angstrom": {"O": [[8.053, 6.984, 10.085], [4.442, 8.96, 2.841], [0.503, 4.263, 8.382], [10.341, 7.736, 1.194], [2.978, 5.406, 7.118], [4.664, 6.003, 2.966], [9.936, 1.89, 2.42], [9.711, 6.734, 8.225], [4.04, 7.176, 5.413], [6.719, 6.952, 4.485], [10.161, 9.666, 2.98], [8.221, 8.043, 6.638], [8.022, 9.418, 0.868], [2.726, 9.111, 0.616], [1.214, 2.45, 9.97], [3.623, 2.419, 6.886], [1.928, 7.651, 2.543], [1.133, 8.215, 7.559], [2.329, 2.382, 4.187], [0.623, 6.182, 5.976], [2.883, 5.354, 1.285], [8.559, 5.417, 6.285], [7.371, 0.938, 2.682], [2.181, 10.449, 3.824], [5.23, 0.372, 7.426], [7.963, 6.554, 1.892], [6.726, 4.408, 4.694], [9.504, 1.756, 10.31], [1.276, 1.382, 7.142], [10.524, 1.42, 4.728], [7.567, 4.139, 2.136], [9.148, 3.089, 7.231], [7.587, 9.162, 3.338], [3.471, 7.749, 7.867], [2.377, 0.882, 1.607], [0.542, 3.691, 5.741], [4.686, 0.592, 4.4], [4.12, 4.398, 4.831], [1.841, 4.967, 3.818], [9.407, 7.31, 3.899], [6.128, 7.442, 8.616], [4.926, 0.781, 1.791], [5.696, 5.18, 10.227], [5.792, 3.314, 8.146], [2.752, 10.314, 9.045], [6.782, 2.113, 5.749], [4.025, 1.755, 9.563], [7.804, 4.852, 8.718], [9.852, 0.192, 8.256], [1.855, 8.07, 4.977], [9.784, 5.098, 0.05], [10.596, 9.807, 5.836], [3.419, 4.37, 9.503], [3.743, 7.15, 10.164], [6.43, 2.778, 0.228], [7.833, 10.511, 5.429], [2.891, 10.339, 6.258], [7.976, 9.35, 8.961], [5.918, 5.646, 6.892], [9.994, 4.854, 3.652], [5.652, 9.207, 5.594], [0.263, 10.658, 0.68], [5.837, 7.908, 1.008], [1.096, 3.425, 1.59], [4.335, 3.022, 2.536], [10.567, 8.791, 9.599], [5.574, 10.026, 10.509], [1.23, 6.469, 9.927]], "Ti": [[10.283, 4.825, 6.894], [5.299, 5.833, 5.108], [7.82, 6.499, 8.0], [5.075, 3.319, 9.703], [0.277, 1.837, 0.817], [6.693, 8.511, 9.98], [2.26, 7.116, 6.526], [3.442, 1.297, 3.172], [1.129, 0.328, 5.615], [7.287, 8.606, 5.175], [3.466, 4.652, 2.91], [3.484, 0.79, 7.667], [10.115, 6.802, 10.181], [6.035, 0.528, 5.806], [8.9, 8.107, 2.217]], "Zr": [[9.02, 0.359, 3.801], [9.889, 8.905, 7.554], [10.525, 2.153, 8.375], [0.669, 6.67, 3.94], [2.177, 8.349, 9.355], [6.327, 2.558, 2.165], [1.339, 9.596, 2.114], [7.222, 3.805, 6.742], [2.596, 3.762, 5.987], [9.302, 10.366, 10.184], [0.394, 3.184, 3.611], [7.633, 5.092, 0.213], [3.726, 9.137, 4.746], [3.752, 0.233, 0.073], [4.479, 6.059, 8.584], [8.088, 5.527, 3.713], [3.875, 7.301, 1.473], [6.153, 9.792, 1.941], [1.627, 4.475, 10.429]]}}, "structure_relaxed_by_dft": {"cubic_cell_side_angstrom": 10.687, "positions_angstrom": {"O": [[8.032, 6.988, 10.05], [4.422, 8.952, 2.86], [0.57, 4.248, 8.314], [10.305, 7.674, 1.216], [2.923, 5.407, 7.125], [4.615, 5.994, 3.0], [9.946, 1.865, 2.391], [9.702, 6.697, 8.195], [4.043, 7.166, 5.437], [6.661, 6.903, 4.513], [10.129, 9.649, 2.96], [8.212, 7.988, 6.627], [8.006, 9.398, 0.847], [2.726, 9.117, 0.62], [1.257, 2.438, 9.95], [3.749, 2.431, 6.919], [1.907, 7.643, 2.516], [1.123, 8.215, 7.539], [2.298, 2.372, 4.255], [0.57, 6.222, 5.941], [2.931, 5.329, 1.244], [8.526, 5.362, 6.184], [7.342, 0.939, 2.724], [2.18, 10.446, 3.835], [5.301, 0.341, 7.411], [7.903, 6.538, 1.889], [6.608, 4.348, 4.637], [9.524, 1.754, 10.287], [1.341, 1.559, 7.058], [10.501, 1.447, 4.709], [7.572, 4.125, 2.148], [9.135, 3.084, 7.255], [7.542, 9.131, 3.316], [3.453, 7.762, 7.836], [2.341, 0.915, 1.626], [0.48, 3.741, 5.693], [4.692, 0.62, 4.427], [3.969, 4.401, 4.871], [1.762, 4.989, 3.719], [9.322, 7.318, 3.91], [6.109, 7.464, 8.587], [4.883, 0.79, 1.822], [5.709, 5.165, 10.139], [5.979, 3.12, 8.198], [2.761, 10.314, 9.027], [6.903, 2.063, 5.648], [4.037, 1.75, 9.536], [7.823, 4.857, 8.675], [9.939, 0.186, 8.246], [1.867, 8.056, 4.947], [9.733, 5.086, 0.034], [10.628, 9.842, 5.831], [3.454, 4.338, 9.446], [3.714, 7.148, 10.141], [6.375, 2.802, 0.326], [7.881, 10.424, 5.453], [2.9, 10.364, 6.263], [7.985, 9.351, 8.917], [5.857, 5.538, 6.909], [9.939, 4.862, 3.589], [5.67, 9.193, 5.556], [0.296, 10.622, 0.646], [5.801, 7.914, 0.987], [1.121, 3.423, 1.575], [4.294, 3.017, 2.608], [10.535, 8.745, 9.586], [5.567, 10.054, 10.5], [1.22, 6.448, 9.911]], "Ti": [[10.244, 4.857, 6.873], [5.221, 5.761, 5.121], [7.788, 6.504, 8.013], [5.137, 3.294, 9.69], [0.326, 1.828, 0.824], [6.678, 8.547, 9.949], [2.245, 7.106, 6.511], [3.427, 1.301, 3.213], [1.163, 0.393, 5.583], [7.29, 8.537, 5.142], [3.413, 4.65, 2.919], [3.565, 0.799, 7.674], [10.1, 6.791, 10.155], [6.09, 0.499, 5.79], [8.851, 8.089, 2.203]], "Zr": [[9.01, 0.364, 3.819], [9.873, 8.895, 7.513], [10.534, 2.17, 8.371], [0.624, 6.68, 3.911], [2.165, 8.353, 9.338], [6.299, 2.584, 2.283], [1.327, 9.588, 2.12], [7.223, 3.75, 6.719], [2.52, 3.668, 6.108], [9.307, 10.363, 10.162], [0.379, 3.214, 3.586], [7.627, 5.085, 0.233], [3.724, 9.123, 4.771], [3.717, 0.267, 0.097], [4.453, 6.067, 8.558], [8.032, 5.503, 3.725], [3.859, 7.297, 1.475], [6.12, 9.788, 1.939], [1.682, 4.463, 10.395]]}}, "run_times": ["melt and quench on the learned potential PET-MAD-S 1.6 (with VASP's single points, to correct its pressure), 6 runs (99 to 102 atoms): 5,077 to 9,983 s each on 4 vCPUs (AMD EPYC).", "r²SCAN+rVV10 relaxation in VASP, 6 runs (99 to 102 atoms): 712 to 1,069 s each on 16 vCPUs (AMD EPYC, Intel Xeon).", "r²SCAN response to a field in VASP, 4 runs (99 to 102 atoms): 1,894 to 2,543 s each on 16 vCPUs (AMD EPYC).", "r²SCAN+rVV10 force constants in VASP, 4 runs (99 to 102 atoms): 673 to 1,134 s each on 16 vCPUs (AMD EPYC, Intel Xeon).", "r²SCAN+rVV10 elastic constants in VASP, 5 runs (99 to 102 atoms): 863 to 1,939 s each on 16 vCPUs (AMD EPYC, Intel Xeon).", "HSE06 levels in VASP, 4 runs (99 to 102 atoms): 214 to 409 s each on 16 vCPUs (AMD EPYC, Intel Xeon).", "r²SCAN optical spectrum in VASP, 4 runs (99 to 102 atoms): 408 to 955 s each on 16 vCPUs (AMD EPYC, Intel Xeon).", "r²SCAN+rVV10 elastic constants in VASP, with no result: 1,413 s on 16 vCPUs (AMD EPYC)."]}